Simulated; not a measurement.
{"formula": "Cs2Ag2US4", "space_group": "C2/m", "property": "effective masses", "method": {"name": "r²SCAN+rVV10 without spin–orbit coupling or phonons, as the bare bands' conductivity masses, averaged over each edge's carriers at 300 K", "program": "The DFT code and BoltzTraP2 26.3.1"}, "notes": ["A carrier's mass is the harmonic mean over directions.", "The distance to the next band is the least at one k-point, among the states within 0.1 eV of the edge.", "A density-of-states mass is that of one band with both spins which would hold as many carriers.", "The moments are held in their order, which a real crystal may have lost at 300 K. Another order, even of nearly the same energy, can halve or double a heavy mass.", "Values are capped at 50 mₑ. A heavier mass is only rough, and the interpolation's noise can make it far too light.", "In reality an actinide's 5f bands are much changed by spin–orbit coupling and by correlation, which are left out, so the figures for any edge that is made of them are only a rough guide.", "Coordinates of k are in the reciprocal axes of the conventional cell.", "The remaining notes are on the crystal's structure and ground state.", "A partly filled 5f shell has several states in r²SCAN, and a calculation can end in one that is up to 0.1 eV per atom above the lowest, with another gap and another ranking of the magnetic orders.", "The ground state's moments on uranium are the spins alone, without the orbital moments that spin–orbit coupling brings. The real moments on uranium, and their order, may be quite different, or they may vanish.", "r²SCAN puts the filled 5f levels of uranium too high and the empty ones too low, so the real gap may be much wider than r²SCAN's.", "The ground state's two gaps alone don't show whether spin–orbit coupling has inverted the bands.", "With spin–orbit coupling a gap in r²SCAN+rVV10 is usually too narrow, unless the bands are inverted, so it needn't be nearer the real one than the gap without.", "r²SCAN+rVV10 can choose the wrong magnetic order, or give one to a crystal that really has none."], "caution": "Some of these results are doubtful; see the notes after them.", "values": {"electron_mass_mₑ": 3.5, "electron_masses_by_direction_mₑ": {"at 2° from a": 2.5, "along b": 2.9, "at 2° from the normal to the ab plane": 8.5}, "electron_density_of_states_mass_mₑ": 3.5, "effective_density_of_conduction_states_at_300_K_per_cm3": 1.7e+20, "conduction_bottom_at": "zone-boundary point k = (1, 0, 0)", "distance_to_the_next_conduction_band_of_its_spin_eV": 0.1, "distance_to_the_conduction_bottom_of_the_other_spin_eV": 0.77, "hole_mass_mₑ": 2.6, "hole_masses_by_direction_mₑ": {"along b": 0.99, "at 2° from a": 8.2, "at 2° from the normal to the ab plane": "over 50"}, "hole_density_of_states_mass_mₑ": 2.8, "effective_density_of_valence_states_at_300_K_per_cm3": 1.2e+20, "valence_top_at": "Γ", "distance_to_the_next_valence_band_of_its_spin_eV": 0.33, "distance_to_the_valence_top_of_the_other_spin_eV": 0.81}, "structure": {"cell": {"a": 15.088, "b": 4.162, "c": 8.122, "beta": 108.73}, "sites": [["Cs", "4i", 0.1369, 0, 0.5658], ["Ag", "4i", 0.3199, 0, 0.0207], ["U", "2a", 0, 0, 0], ["S", "4i", 0.1869, 0, 0.1727], ["S", "4i", 0.4874, 0, 0.2191]], "relaxed_in": "r²SCAN+rVV10", "starting_structure": "a calculated one from the Alexandria database"}, "ground_state": {"method": "r²SCAN+rVV10", "program": "dft", "energy_above_hull_meV_per_atom": 0, "magnetic_order": "ferromagnetic", "kind_of_order_is_decided_in_this_method": false}, "notes_on_the_results": {"notes": ["Holes, whose edge lies at Γ: 0.99 mₑ along b, 8.21 at 2° from a and 140 at 2° from the normal to the ab plane, with a harmonic mean of 2.63. Their density-of-states mass, that of one band with both spins which would hold as many carriers as all their valleys do, is 2.82 mₑ. At the edge's own wavevector, the next band of its spin lies 0.43 eV lower. Among the states within 0.1 eV of the edge, that vertical distance falls to about 0.33 eV. The other spin's edge lies about 0.81 eV lower.", "HSE06 puts the conduction bottom at Γ, so the electrons' masses may differ from these.", "The gap of these bands, 0.66 eV, is well under HSE06's, 2.26, so their edges may be other states than the real ones, or have other shapes.", "The remaining notes are on the crystal's structure and ground state.", "The magnetic order is undecided, since the lowest states are too close to rank with confidence.", "The magnetic order is in doubt, since the runs that ranked the orders may have filled the orbitals differently."], "on_the_method": {"known_error": "We have no test on magnets or on bands as narrow as its electrons', whose masses depend strongly on the functional, and whose real carriers often hop as small polarons."}}, "run_times": {"this_property": ["r²SCAN+rVV10 single point with band energies, 5 runs (9 atoms, 160 k-points, spin-polarised): from 77 s to 3.0 min (both of those: bands at 320 k-points) on 16 vCPUs (Intel Xeon), summing to 8.9 min.", "BoltzTraP2, band interpolation and Boltzmann transport (9 atoms, 5 bands, 571 irreducible k-points): 7 s on 4 vCPUs (AMD EPYC).", "Together these used 2.4 vCPU-hours."]}}